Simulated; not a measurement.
{"formula": "Pr2Ir2O7", "space_group": "Fd-3m", "property": "magnetic moments under pressure", "method": {"name": "r²SCAN, from cells of slightly less and more volume with the shape and atoms relaxed, at 0 K", "program": "our DFT code", "known_error": "In our tests of r²SCAN on three strongly magnetic metals, the net moment's fall with pressure was within 12% of the measured one in two of them, but three times too small in YFe₂, and in 29 crystals whose d ln m/d ln V was 1 or more, another meta-GGA found no magnetic order in half, and typically differed by a factor of two in the rest; none of those tests used our PAW files with 4f in the core."}, "notes": ["The values leave out spin–orbit coupling.", "The remaining notes are on the crystal's structure and ground state.", "Pr is calculated as trivalent, with its 4f electrons held in the core, so their moment and levels are left out. Its PAW file is pslibrary's, regenerated with an added f projector that was set by agreement with VASP.", "Without a U, r²SCAN can turn an insulating oxide or halide with moments into a metal.", "r²SCAN can give a metal moments that are too large, or that the real one lacks, and can choose the wrong order."], "caution": "Some of these results are doubtful; see the notes after them.", "structure": {"origin_choice": 2, "cell": {"a": 10.446}, "sites": [["Pr", "16c", 0, 0, 0], ["Ir", "16d", 0.5, 0.5, 0.5], ["O", "8a", 0.125, 0.125, 0.125], ["O", "48f", 0.4201, 0.125, 0.125]], "relaxed_in": "r²SCAN", "starting_structure": "a calculated one from the Materials Project"}, "values": {"log_moment_slope_with_log_volume": null, "hydrostatic_bulk_modulus_GPa": 206}, "measured": ["The measured bulk modulus is 181.2 GPa, at room temperature, by x-ray diffraction under pressure, on a powder (Staško et al., arXiv:2403.00477, 2024).", "A bulk modulus that is fitted to volumes under pressure depends on how fast the fit lets it rise with pressure, and can be off by several per cent. At room temperature it also tends to lie below its value at 0 K.", "Measured: bulk modulus 181.2 GPa (pyrochlore, powder, 300 K, high-pressure synchrotron XRD)."], "ground_state": {"method": "r²SCAN", "program": "our DFT code", "energy_above_hull_meV_per_atom": 13, "magnetic_order_without_4f_moments": "antiferromagnetic", "kind_of_order_is_decided_in_this_method": false}, "notes_on_the_results": {"notes": ["With 2% less and more volume (steps of 0.02 in ln V), and the shape and atoms relaxed, in the same magnetic order, the pressure changes by +4.30 and −3.95 GPa, which is a bulk modulus of 206 GPa.", "The integral of the spin density's size, which is 0.13 μB per atom, changes by −6.54% when squeezed and by +3.27% when stretched. Those make no single slope, as where the spin state changes. The squeezed side alone gives a d ln m/d ln V of 3.27 and the stretched side 1.63, and neither counts as a result.", "Its elastic constants didn't settle whether the structure is mechanically stable, and these results are for it with its symmetry kept.", "The remaining notes are on the crystal's structure and ground state.", "The magnetic order is undecided, since the lowest states are too close to rank with confidence.", "The ground state leaves out spin–orbit coupling, which is strong on Ir, and can change or remove the moments, and with them the order and any gap.", "A further run with spin–orbit coupling ended with markedly other moments than the ground state's, which may or may not be the coupling's doing."]}, "run_times": {"this_property": ["Our DFT code, r²SCAN relaxation in a fixed cell, 5 runs (44 atoms, 150 k-points, spin-polarised): from 2.6 min (2 steps) to 16 min (11 steps) on 16 vCPUs (AMD EPYC), summing to 33 min."]}}